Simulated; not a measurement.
{"formula": "ZnC2O4", "space_group": "P2_1/c", "property": "relaxed structure and formation energy", "method": {"name": "r²SCAN", "program": "dft", "known_error": "On oxides and halides in our tests, it missed measured formation enthalpies by 0.07 eV per atom and volumes by 1% on average. Its competing phases and elements may have used any of our builds. Put on one zero, their energies agreed within 0.13 meV per atom in nine of ten, but about one magnetic run in fifty ended in another state."}, "notes": ["A learned potential took the relaxation's first steps, and DFT finished it. No distortion of lower symmetry was looked for, except any that an order of spins or orbitals brings, so the crystal may be unstable against one.", "The hull is built from a list of measured and predicted phases of these elements, in the same method. Most of those were relaxed by a learned potential and then loosely by DFT, which in a few left the potential's cell as it was.", "A label such as O1 counts that element's sites, in the structure's order.", "The formation energy is relative to hcp Zn, graphite and O₂ molecules.", "Our list of phases has no other structure of this formula, so none was compared.", "The gap in r²SCAN is typically 20 to 30% too narrow, by our tests."], "structure": {"cell": {"a": 5.331, "b": 5.118, "c": 6.132, "beta": 119.68}, "sites": [["Zn", "2a", 0, 0, 0], ["C", "4e", 0.4554, 0.1182, 0.9101], ["O", "4e", 0.2015, 0.2029, 0.8223], ["O", "4e", 0.3574, 0.7099, 0.6351]], "relaxed_in": "r²SCAN", "before_relaxation": {"source": "a calculated one from the Materials Project", "space_group": "P2_1/c", "cell": {"a": 5.384, "b": 5.312, "c": 6.324, "beta": 119.59}, "sites": [["Zn", "2a", 0, 0, 0], ["C", "4e", 0.4544, 0.1124, 0.91], ["O", "4e", 0.2012, 0.1954, 0.8242], ["O", "4e", 0.361, 0.6991, 0.6392]]}}, "values": {"formation_energy_eV_per_atom": -1.336, "energy_above_hull_meV_per_atom": 81, "cohesive_energy_eV_per_atom": 5.34, "band_gap_eV": 3.73, "gap_is_direct": true, "least_direct_gap_eV": 3.73, "density_g_per_cm3": 3.5, "volume_Å3_per_atom": 10.38, "magnetic_order": "none", "dimensions_of_bonding": 3, "is_polar": false, "nearest_neighbours_Å": {"C–O": 1.25, "Zn–O": 1.98}, "neighbours": {"Zn": "6 O (2 at 1.98, 2 at 2.14 and 2 at 2.30 Å) [ZnO₆ octahedron, uneven bonds, angles 82 to 98°]", "C": "2 O at 1.25 and 1.26 Å (126° apart) and 1 C at 1.55 Å", "O1": "1 C at 1.26 Å and 2 Zn at 2.14 and 2.30 Å", "O2": "1 C at 1.25 Å and 1 Zn at 1.98 Å (C–O–Zn 114°)"}, "shortest_distances_of_other_pairs_Å": {"Zn–Zn": 3.99}, "lowest_mixture_of_other_formulas": [{"formula": "ZnCO3", "space_group": "R-3c", "share_of_atoms": 0.714, "formation_energy_eV_per_atom": -1.574, "structure_is_from": "the Materials Project"}, {"formula": "CO2", "space_group": "Pa-3", "share_of_atoms": 0.214, "formation_energy_eV_per_atom": -1.365, "structure_is_from": "the Materials Project"}, {"formula": "C", "share_of_atoms": 0.071}], "energy_above_that_mixture_meV_per_atom": 81}, "measured": ["Measured: formation enthalpy -984.7 kJ/mol, or -1.458 eV/atom (powder).", "Measured: formation enthalpy -984.7 kJ/mol (powder)."], "notes_on_the_results": {"notes": ["Through its 6 O, Zn shares corners with 4 Zn (Zn–O–Zn 128°). That count leaves out C.", "No moments survive from a start with parallel spins.", "The band gap is direct, at the zone-boundary point k = (0, 0.5, 0.5). Here k is in the reciprocal axes of the conventional cell."]}, "run_times": {"relaxation_and_ground_state": ["r²SCAN single point (14 atoms, 72 k-points, spin-polarised): 12 s on 4 vCPUs (AMD EPYC).", "r²SCAN single point (14 atoms, 294 k-points): 6 s on 16 vCPUs (AMD EPYC).", "r²SCAN relaxation (14 atoms, 72 k-points, 8 steps): 7 s on 16 vCPUs (AMD EPYC).", "r²SCAN single point with band energies (14 atoms, 72 k-points, bands at 132 k-points): 8 s on 16 vCPUs (AMD EPYC).", "r²SCAN single point with band energies, 2 runs (14 atoms, 72 k-points): 5 s (bands at 33 k-points) and 7 s (bands at 26 k-points) on 4 vCPUs (AMD EPYC).", "Together these used 7.2 vCPU-minutes."]}}